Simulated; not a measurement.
{"formula": "PrAsSe", "space_group": "P4/nmm", "property": "plasma frequency and Fermi velocity", "method": {"name": "r²SCAN", "program": "Our DFT code and BoltzTraP2 26.3.1", "known_error": "In our tests on 28 metals, its plasma frequencies missed the measured ones by 13% in the median and were mostly too high, most of all in the magnets Fe and FeSn, at 1.7 and 2.6 times the measured."}, "notes": ["The remaining notes are on the crystal's structure and ground state.", "A real form can lie above another if it is made at high pressure or temperature. DFT can also misrank two forms, as r²SCAN puts rutile above anatase, and hcp Co above bcc.", "Pr is calculated as trivalent, with its 4f electrons held in the core, so their moment and levels are left out. Its PAW file is pslibrary's, regenerated with an added f projector that was set by agreement with VASP."], "caution": "Some of these results are doubtful; see the notes after them.", "structure": {"origin_choice": 2, "cell": {"a": 4.028, "c": 9.133}, "sites": [["Pr", "2c", 0.25, 0.25, 0.2781], ["As", "2a", 0.75, 0.25, 0], ["Se", "2c", 0.25, 0.25, 0.6247]], "relaxed_in": "r²SCAN", "starting_structure": "a calculated one from the Materials Project"}, "values": {"plasma_frequency_eV": null, "rms_fermi_velocity_1e5_m_per_s": null, "resistivity_times_mean_free_path_1e-16_ohm_m2": null}, "ground_state": {"method": "r²SCAN", "program": "our DFT code", "energy_above_hull_meV_per_atom": 37, "magnetic_order_without_4f_moments": "none"}, "notes_on_the_results": {"notes": ["The sums over the Fermi surface are at 300 K, without spin–orbit coupling. The plasma frequency is Drude's, unscreened. All electrons are taken to have one mean free path λ, which isn't calculated. Correlations that make electrons heavier are left out. The figures below failed a check, so they are only a guide, and aren't given as values.", "The plasma frequency is 4.96 eV in the ab plane and 0.60 along c, with a root mean square of 4.07. The root-mean-square velocity is 9.84 × 10⁵ m/s. On their own k-mesh, these sums have 0.16 states per eV and atom at the Fermi level.", "The resistivity times λ is 24.9 × 10⁻¹⁶ Ω m² in the ab plane and 533 along c, with a harmonic mean of 36.5.", "These figures aren't settled: between the two densest k-meshes that were used, the lowest, the middle and the highest plasma frequency differ by 0.08, 0.34 and 0.34 eV, and their root mean square by 7%.", "These figures fail our check of the slopes at some points, where the interpolated ones are about 18% too shallow.", "The remaining notes are on the crystal's structure and ground state.", "The crystal lies 37 meV per atom above another structure of this formula, one built by analogy with a form of CeAsSe, in space group Pnma."]}, "run_times": {"this_property": ["Our DFT code, r²SCAN single point with band energies, 2 runs (6 atoms, 144 k-points): 10 s (bands at 60 k-points) and 16 s (bands at 135 k-points) on 4 vCPUs (AMD EPYC).", "Our DFT code, r²SCAN single point with band energies, 18 runs (6 atoms, 144 k-points): from 8 s (bands at 320 k-points) to 51 s (bands at 2,711 k-points) on 16 vCPUs (AMD EPYC), summing to 7.5 min.", "BoltzTraP2, band interpolation and Boltzmann transport, 5 runs (6 atoms): from 5 s (4 bands, 60 irreducible k-points) to 36 s (5 bands, 2,176 irreducible k-points) on 4 vCPUs (Intel Xeon), summing to 69 s.", "BoltzTraP2, band interpolation and Boltzmann transport, 2 runs (6 atoms, 5 bands): 3.6 min (5,899 irreducible k-points) and 36 min (16,269 irreducible k-points) on 32 vCPUs.", "Together these used 23 vCPU-hours."]}}